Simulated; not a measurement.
{"formula": "Cs3VO(CO3)(O2)2", "space_group": "Cm", "property": "Seebeck coefficient against doping and temperature", "of": {"carriers": "electrons"}, "method": {"name": "Boltzmann equation at a constant relaxation time, on HSE06's bands with spin–orbit coupling, as our own script fitted them to its levels and r²SCAN's", "program": "The DFT code and BoltzTraP2 26.3.1", "known_error": "In our only tests with gaps over 1 eV in r²SCAN, on three oxides and TiCoSb, whose gaps reach 2.2 eV, it fell short of all 14 measured coefficients, typically by a third."}, "notes": ["BoltzTraP2 interpolated the bands from 48 k-points that symmetry leaves distinct, and misses further points near the edges by about 1 meV.", "Each mass is that of one parabolic band with as many electrons and the same conductivity or Seebeck coefficient.", "The values without an axis are for grains of all orientations side by side. In so low a symmetry the axes are the conductivity's principal ones, which are found anew at each doping and temperature.", "While one sign of carrier conducts, the coefficient depends on how the relaxation time changes with energy, and not on its length. The second set of values has scattering in proportion to the density of states, which in doped crystals missed measurements by more, nearly always falling short, and sometimes had the wrong sign.", "The highest power factor is sought among the dopings of 10¹⁷ to 10²¹ per cm³ that give the coefficient the carriers' own sign, and leave the Fermi level within 0.5 eV of the gap.", "Doping only moves the Fermi level in the static crystal's bands, which is crude at 10²¹ per cm³. Phonon drag and polarons are left out, and whether the crystal can be so doped or so heated isn't calculated.", "The remaining notes are on the crystal's structure and ground state.", "In a chromate or an alkali metal's vanadate, the gap in r²SCAN can be too wide, as four were by 15 to 23% in our tests."], "caution": "Some of these results are doubtful; see the notes after them.", "structure": {"cell": {"a": 9.45, "b": 10.113, "c": 6.18, "beta": 123.3}, "sites": [["Cs", "2a", 0, 0, 0], ["Cs", "4b", 0.0321, 0.2808, 0.5468], ["V", "2a", 0.4038, 0, 0.9144], ["C", "2a", 0.7264, 0, 0.2418], ["O", "2a", 0.3001, 0, 0.6001], ["O", "2a", 0.634, 0, 0.3353], ["O", "2a", 0.6404, 0, 0.9857], ["O", "2a", 0.8855, 0, 0.3765], ["O", "4b", 0.2978, 0.127, -0.003], ["O", "4b", 0.4258, 0.1896, 0.9728]], "relaxed_in": "r²SCAN", "starting_structure": "a measured one from the Crystallography Open Database"}, "values": {"net_doping_per_cm3": [1e+18, 1e+19, 1e+20, 1e+21], "seebeck_coefficient_microvolt_per_K": {"300 K": [-674, -476, -280, -101], "600 K": [-736, -538, -339, -139], "900 K": [-758, -560, -361, -157]}, "seebeck_coefficient_with_scattering_by_density_of_states_microvolt_per_K": {"300 K": [-605, -407, -213, -36], "600 K": [-690, -492, -294, -96], "900 K": [-726, -528, -329, -126]}, "seebeck_coefficient_by_axis_microvolt_per_K": {"best conducting": {"300 K": [-680, -482, -286, -109], "600 K": [-742, -544, -345, -145], "900 K": [-762, -563, -364, -160]}, "second": {"300 K": [-670, -472, -277, -98], "600 K": [-734, -536, -337, -137], "900 K": [-757, -558, -360, -156]}, "third": {"300 K": [-669, -471, -275, -92], "600 K": [-729, -531, -332, -131], "900 K": [-754, -556, -357, -153]}}, "conductivity_over_relaxation_time_1e18_per_ohm_m_s": {"300 K": [0.0042, 0.042, 0.4, 2.9], "600 K": [0.0021, 0.021, 0.2, 1.6], "900 K": [0.0013, 0.013, 0.13, 1.1]}, "conductivity_over_relaxation_time_by_axis_1e18_per_ohm_m_s": {"best conducting": {"300 K": [0.0053, 0.052, 0.51, 3.7], "600 K": [0.0027, 0.027, 0.26, 2.2], "900 K": [0.0017, 0.017, 0.17, 1.4]}, "second": {"300 K": [0.004, 0.039, 0.38, 2.6], "600 K": [0.0019, 0.019, 0.18, 1.5], "900 K": [0.0012, 0.012, 0.11, 0.96]}, "third": {"300 K": [0.0035, 0.034, 0.33, 2.3], "600 K": [0.0016, 0.016, 0.16, 1.2], "900 K": [0.00097, 0.0097, 0.095, 0.79]}}, "fermi_level_above_the_conduction_band_bottom_eV": {"300 K": [-0.15, -0.09, -0.02, 0.05], "600 K": [-0.36, -0.24, -0.12, 0.01], "900 K": [-0.59, -0.41, -0.23, -0.04]}, "conductivity_mass_in_electron_masses": {"300 K": [6.7, 6.7, 7.0, 9.8], "600 K": [14, 14, 14, 17], "900 K": [22, 22, 22, 27]}, "seebeck_mass_in_electron_masses": {"300 K": [4.0, 4.0, 4.0, 3.7], "600 K": [3.3, 3.3, 3.2, 2.7], "900 K": [2.6, 2.6, 2.6, 2.2]}, "highest_power_factor_over_relaxation_time_1e10_W_per_m_K2_s": {"300 K": 4.1, "600 K": 3.7, "900 K": 2.8}, "doping_at_that_power_factor_per_cm3": {"300 K": 4e+20, "600 K": 5e+20, "900 K": 6e+20}, "seebeck_coefficient_at_that_power_factor_microvolt_per_K": {"300 K": -178, "600 K": -196, "900 K": -202}, "gap_of_these_bands_eV": 4.08}, "ground_state": {"method": "r²SCAN", "program": "dft", "energy_above_hull_meV_per_atom": 48, "magnetic_order": "none"}, "notes_on_the_results": {"notes": ["The electrons are so heavy that they may hop rather than move in bands, which the calculation assumes.", "The bands are r²SCAN's, corrected by a fit to HSE06's own levels at 40 k-points. Near the edges the fit misses a point that is left out of it by about 1 meV, on average.", "The bands have a gap of 4.08 eV, against a gap of 2.64 eV in r²SCAN with spin–orbit coupling.", "Within 0.3 eV of their bottom, the conduction bands have minima at the zone-boundary point k = (1, 0, −0.5) (one valley). Here k is in the reciprocal axes of the conventional cell. Valleys with a barrier of under 15 meV between them count as one."]}, "run_times": {"this_property": ["r²SCAN+SOC single point with band energies, 3 runs (13 atoms, 36 k-points): from 12 s (bands at 10 k-points) to 21 s (bands at 48 k-points) on 16 vCPUs (AMD EPYC), summing to 51 s.", "Gaussian-process model of a hybrid's correction to the bands, 3 runs: 1 to 2 s each on 4 vCPUs, summing to 5 s.", "HSE06+SOC single point with band energies, 2 runs (13 atoms, 3×3×3 k-mesh, light settings): 1.7 min (bands at 12 k-points) and 2.5 min (bands at 18 k-points) on 16 vCPUs (AMD EPYC).", "BoltzTraP2, band interpolation and Boltzmann transport (13 atoms, 14 bands, 48 irreducible k-points): 5 s on 4 vCPUs (AMD EPYC).", "BoltzTraP2, band interpolation and search for valleys (13 atoms, 14 bands, 48 irreducible k-points): 2 s on 4 vCPUs (AMD EPYC).", "Together these used 83 vCPU-minutes."]}}